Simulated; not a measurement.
{"material": "Sm on ZnSe(110)", "family": "semiconductors under one contact", "design": {"semiconductor": "ZnSe", "face": "(110)", "contact": "Sm"}, "name": "Sm on ZnSe(110)", "semiconductor": "ZnSe", "semiconductor_face": "(110)", "contact": "Sm", "contact_structure": "double hcp", "contact_space_group": "P6_3/mmc", "spin": "none, so any magnetic order is left out", "terminating_element": null, "segregated_element": null, "method": "Periodic cells of alternating semiconductor and contact, each with two interfaces and its own orientation of the contact, which takes the strain. The learned potential PET-MAD chose each cell's endings and arrangement. Our DFT code then relaxed all but the semiconductor's middle in r²SCAN (PAW, 480 eV). A barrier joins r²SCAN's Fermi level to the bulk's HSE06 band edges through the electrostatic potential in that middle, with spin–orbit coupling in the valence edge. It and the interface energy are means of the cell's two interfaces. The interface energy is against the bulk semiconductor and the strained contact, whose strain energy is the learned potential's, at the chemical potentials given, which are in the middle of any range that is left free, and against the pure element for any added atoms. That with no reservoir has each cell at the potentials that favour it least, of those that the two crystals allow. A relaxation has settled once its forces are under 0.12 eV/Å and the next step promises under 0.03 eV, or once they are under 0.35 eV/Å and two steps have gained under 0.03 eV.", "check_against_measurements": {"summary": "The calculated electron barriers were compared with 84 published values, for cleanly laid metals and a few silicides on 16 semiconductors, and their difference between two semiconductors under one contact was 0.42 eV off (root mean square), or 0.38 eV without two partly finished cases. Diamond, SiC, GaN and ZnO were then set aside, as their barriers had been 0.6 to 1.2 eV off in separate checks of changing the contact, and on the other eleven it was 0.30 eV off, against 0.58 eV for predicting none, with barriers that were 0.16 eV too low on average, and nearly 0.4 eV on ZnS, ZnTe and CdTe. The difference between two contacts on one III–V crystal was worse than predicting none, and so was that between two nitrides or other such compounds on Si or Ge. On Ge, counting a later comparison, six of the seven contacts that were calculated under 0.35 eV measure 0.49 to 0.60. The ordered alloys, InAs, GaSb, AlSb, AlP, BP, BAs, BeTe, CdSe, the polar faces of CdS, compound contacts on any of these but Si and Ge, hole barriers, interface energies and the effect of changing the face are unchecked.", "properties": {"electron barrier": {"bar": "missed, with an error in a change of 0.42 eV, against a bar of 0.40 and 1.50 for predicting no change, once two partly finished cases are counted", "least_change_taken_as_resolved": "0.45 eV"}}, "failed": {"a barrier's change between two contacts on one III–V crystal": "an error in a change of 0.22 eV, against a bar of 0.40 and 0.17 for predicting no change", "a barrier's change between two nitrides or other such compounds on Si or Ge": "an error in a change of 0.36 eV, against a bar of 0.40 and 0.26 for predicting no change"}}, "known_limit": "Where our DFT code holds a lanthanide's 4f shell in the core, it uses pslibrary's PAW files with an added f projector. That projector was set by agreement with VASP, so a repeat in VASP isn't wholly independent.", "notes": ["the 4f electrons of Sm are held in the core, as for a trivalent atom", "every interface is clean and at 0 K; the search lets the outer 3 to 4 Å of each crystal mix, which for a reactive metal can take up most or all of the contact, as that may be only 11 Å thick", "the search is short and can miss the lowest arrangement, and the barriers have no image lowering or band bending", "the k-mesh is shifted to leave out the zone's centre, so states at a band's very edge aren't sampled; a negative barrier means that the Fermi level lies in the band, and its size is rough", "VASP supplied the band edges' small steps from the k-mesh to the true extrema, and the spin–orbit shift", "the learned potential was given Y in place of Sm"], "caution": "Some of these results are doubtful; see the notes after them.", "electron_barrier_eV": 0.28, "hole_barrier_eV": 2.01, "hse06_band_gap_eV": 2.29, "interface_energy_J_per_m2": -3.39, "interface_energy_with_no_reservoir_J_per_m2": -2.85, "values_are": "means over the cells", "cells_without_a_result": 0, "barrier_standard_error_eV": 0.14, "barrier_standard_error_is": "from the 0.14 eV by which such a contact's cells usually scatter", "chemical_potentials_against_the_elements_eV": {"Zn": -0.85, "Se": -0.85, "Sm": 0.0}, "cells": [{"contact_face": "(0001)", "contact_strains_percent": [3.8, -5.3], "area_angstrom2": 113.5, "formula": "Se77Sm50Zn68", "electron_barrier_eV": 0.28, "hole_barrier_eV": 2.01, "interface_energy_J_per_m2": -3.39, "rough_electron_barriers_at_the_semiconductors_upper_and_lower_faces_from_the_field_in_its_middle_eV": [0.21, 0.35], "depth_of_the_deepest_atom_whose_bonding_differs_from_the_bulks_angstrom": 4.0, "k_mesh": [4, 2, 1], "largest_force_eV_per_angstrom": 0.049, "relaxation_settled": true, "thickest_mixed_layer_angstrom": 6.8, "contact_atoms": 50, "contact_atoms_over_3.6_angstrom_from_the_semiconductors": 9, "structure_from_the_learned_potential": {"lattice_angstrom": [[-8.015, 5.667, 0.0], [-4.007, -11.334, 0.0], [1.674, 0.784, 42.7]], "species": ["Sm", "Sm", "Sm", "Sm", "Sm", "Sm", "Sm", "Sm", "Sm", "Sm", "Zn", "Se", "Se", "Se", "Zn", "Zn", "Zn", "Se", "Sm", "Sm", "Sm", "Sm", "Zn", "Sm", "Zn", "Se", "Se", "Se", "Sm", "Se", "Se", "Zn", "Se", "Se", "Sm", "Sm", "Zn", "Sm", "Sm", "Se", "Zn", "Se", "Se", "Se", "Se", "Zn", "Zn", "Zn", "Zn", "Se", "Se", "Zn", "Zn", "Zn", "Se", "Se", "Se", "Se", "Se", "Se", "Se", "Se", "Zn", "Zn", "Zn", "Zn", "Zn", "Se", "Se", "Se", "Se", "Se", "Zn", "Zn", "Zn", "Zn", "Zn", "Se", "Se", "Se", "Se", "Se", "Zn", "Zn", "Zn", "Zn", "Zn", "Se", "Se", "Se", "Se", "Se", "Zn", "Zn", "Zn", "Zn", "Zn", "Se", "Se", "Se", "Se", "Se", "Zn", "Zn", "Zn", "Zn", "Zn", "Se", "Se", "Se", "Se", "Se", "Zn", "Zn", "Zn", "Zn", "Zn", "Se", "Se", "Se", "Se", "Se", "Zn", "Zn", "Zn", "Zn", "Zn", "Se", "Zn", "Se", "Se", "Zn", "Se", "Zn", "Zn", "Zn", "Se", "Se", "Zn", "Zn", "Zn", "Se", "Se", "Se", "Zn", "Se", "Sm", "Sm", "Se", "Sm", "Se", "Se", "Se", "Zn", "Se", "Se", "Sm", "Zn", "Sm", "Se", "Sm", "Sm", "Sm", "Zn", "Sm", "Sm", "Zn", "Zn", "Zn", "Zn", "Se", "Se", "Se", "Se", "Zn", "Sm", "Sm", "Sm", "Sm", "Sm", "Sm", "Sm", "Sm", "Sm", "Sm", "Sm", "Sm", "Sm", "Sm", "Sm", "Sm", "Sm", "Sm", "Sm", "Sm"], "cartesian_positions_angstrom": [[-6.445, -1.202, -19.529], [-7.719, 4.664, -19.097], [-3.398, 0.447, -19.098], [-7.512, -7.553, -18.939], [-9.037, -4.402, -18.857], [-5.4, -4.699, -18.4], [-9.384, -0.538, -18.101], [-4.274, -8.868, -18.18], [-2.612, -2.76, -17.536], [-6.511, 1.752, -17.592], [-7.422, -2.697, -17.122], [-5.573, 4.476, -17.043], [-1.44, -0.134, -17.038], [-5.77, -7.016, -16.673], [-5.399, -0.819, -16.894], [-5.175, -3.208, -15.941], [-9.971, -2.73, -16.3], [-8.823, 1.496, -15.814], [-7.59, -5.261, -15.462], [-3.497, -5.577, -15.246], [-3.016, 1.779, -15.59], [-11.3, -5.52, -15.311], [-4.206, -8.46, -14.974], [-7.838, -1.037, -14.672], [-4.506, -1.211, -14.683], [-9.477, -3.728, -13.909], [-5.545, -4.569, -13.553], [-7.815, -7.647, -13.736], [-1.646, -2.783, -13.185], [-2.842, -0.175, -13.312], [-9.82, 0.013, -12.86], [-5.326, -7.045, -13.079], [-7.474, 4.694, -12.562], [-6.535, -1.352, -12.062], [-3.923, -9.365, -12.146], [-7.661, -3.952, -11.788], [-5.069, 4.205, -11.71], [-4.05, -0.443, -10.722], [-8.263, 0.348, -10.541], [-2.176, -3.102, -10.495], [-4.773, -6.637, -10.639], [-5.857, 1.753, -10.331], [-1.863, 1.335, -10.103], [-5.978, -4.525, -9.752], [-10.044, -3.972, -10.079], [-7.927, -6.126, -9.898], [-11.854, -5.718, -9.852], [-5.922, 2.7, -8.054], [-5.86, -8.562, -8.0], [-8.045, -1.296, -8.177], [-3.99, -7.011, -8.123], [-6.074, -2.84, -7.957], [-2.055, -2.696, -7.963], [-10.057, -2.738, -7.918], [-4.108, -1.357, -8.042], [-7.91, 4.175, -7.97], [-7.949, -7.268, -7.828], [-6.011, -4.25, -6.011], [-6.011, 1.417, -6.011], [-2.004, -4.25, -6.011], [-6.011, -9.918, -6.011], [-10.018, -4.25, -6.011], [-4.007, 0.0, -6.011], [-8.014, -5.667, -6.011], [0.0, 0.0, -6.011], [-4.007, -5.667, -6.011], [-8.014, 0.0, -6.011], [-4.007, -1.417, -4.007], [-8.014, -7.084, -4.007], [-8.014, 4.25, -4.007], [-4.007, -7.084, -4.007], [-8.014, -1.417, -4.007], [-6.011, -8.501, -4.007], [-6.011, -2.834, -4.007], [-10.018, -2.834, -4.007], [-2.004, -2.834, -4.007], [-6.011, 2.834, -4.007], [-6.011, -9.918, -2.004], [-6.011, -4.25, -2.004], [-10.018, -4.25, -2.004], [-2.004, -4.25, -2.004], [-6.011, 1.417, -2.004], [-4.007, -5.667, -2.004], [-4.007, 0.0, -2.004], [-8.014, 0.0, -2.004], [-4.007, -11.334, -2.004], [-8.014, -5.667, -2.004], [-4.007, -7.084, 0.0], [-4.007, -1.417, 0.0], [-8.014, -1.417, 0.0], [-8.014, 4.25, 0.0], [-8.014, -7.084, 0.0], [-2.004, -2.834, 0.0], [-6.011, -8.501, 0.0], [-6.011, 2.834, 0.0], [-10.018, -2.834, 0.0], [-6.011, -2.834, 0.0], [-2.004, -4.25, 2.004], [-6.011, -9.918, 2.004], [-6.011, 1.417, 2.004], [-10.018, -4.25, 2.004], [-6.011, -4.25, 2.004], [-4.007, -11.334, 2.004], [-4.007, -5.667, 2.004], [-8.014, -5.667, 2.004], [-8.014, 0.0, 2.004], [-4.007, 0.0, 2.004], [-8.014, 4.25, 4.007], [-4.007, -7.084, 4.007], [-8.014, -7.084, 4.007], [-8.014, -1.417, 4.007], [-4.007, -1.417, 4.007], [-10.018, -2.834, 4.007], [-2.004, -2.834, 4.007], [-6.011, -2.834, 4.007], [-6.011, 2.834, 4.007], [-6.011, -8.501, 4.007], [-10.018, -4.25, 6.011], [-2.004, -4.25, 6.011], [-6.011, -4.25, 6.011], [-6.011, 1.417, 6.011], [-6.011, -9.918, 6.011], [-8.014, 0.0, 6.011], [-4.007, -11.334, 6.011], [-4.007, 0.0, 6.011], [-8.014, -5.667, 6.011], [-4.007, -5.667, 6.011], [-3.947, -7.248, 7.917], [-6.074, -2.612, 7.791], [-8.037, 4.21, 8.045], [-4.003, -1.386, 8.012], [-6.052, -8.514, 7.962], [-8.007, -7.07, 8.122], [-5.994, 2.853, 7.976], [-9.899, -2.896, 8.014], [-2.035, -2.875, 8.034], [-8.069, -1.279, 8.194], [-5.92, -4.264, 9.572], [-3.879, -5.672, 9.643], [-8.022, 5.621, 10.003], [-4.096, 0.08, 9.921], [-2.024, 1.402, 9.995], [-9.927, -4.388, 10.005], [-6.034, 1.582, 10.142], [-8.092, 0.272, 10.204], [-2.153, -4.079, 10.221], [-7.652, -5.973, 10.805], [-4.685, -3.767, 11.942], [-4.631, -6.636, 11.993], [-5.115, -9.331, 12.601], [-7.986, 4.729, 12.425], [-4.279, -1.06, 12.17], [-8.145, -0.03, 12.984], [-9.987, -3.359, 12.251], [-7.982, -7.694, 13.045], [-7.416, -4.129, 13.013], [-5.533, 1.327, 13.011], [-0.967, -0.005, 14.785], [-8.705, 2.552, 14.303], [-3.35, -4.222, 14.356], [-9.924, -5.722, 14.201], [-6.063, -6.067, 14.662], [-2.569, -6.953, 14.341], [-4.81, -8.798, 15.422], [-7.071, -0.737, 15.562], [-3.675, -1.387, 14.92], [-2.996, 1.591, 14.946], [-6.212, 2.549, 15.879], [-4.634, 0.844, 16.589], [0.282, -1.26, 16.488], [-8.994, -2.687, 16.156], [-8.839, 1.002, 16.787], [-8.34, -6.02, 16.488], [-5.642, -2.957, 16.287], [-4.241, -7.149, 17.132], [-2.922, -9.733, 17.598], [-7.317, -3.991, 18.281], [-6.906, -8.061, 17.697], [-1.146, -2.759, 18.907], [-3.651, -4.476, 17.307], [-1.934, 0.201, 17.505], [-5.894, 4.271, 18.733], [-6.521, 1.076, 18.703], [-9.462, -1.096, 18.584], [-4.575, -1.519, 18.687], [-1.817, -5.439, 21.727], [-7.02, -1.424, 21.055], [-2.35, -1.932, 21.804], [-9.614, -3.531, 21.098], [-4.944, -4.237, 20.981], [-0.204, 0.152, 20.67], [-7.76, -6.4, 21.076], [-4.56, -7.672, 20.286], [-6.894, 2.508, 21.926], [-3.525, 1.45, 20.578]]}, "structure_relaxed_in_r2scan": {"lattice_angstrom": [[-8.015, 5.667, 0.0], [-4.007, -11.334, 0.0], [1.65, 0.461, 43.24]], "species": ["Sm", "Sm", "Sm", "Sm", "Sm", "Sm", "Sm", "Sm", "Sm", "Sm", "Zn", "Se", "Se", "Se", "Zn", "Zn", "Zn", "Se", "Sm", "Sm", "Sm", "Sm", "Zn", "Sm", "Zn", "Se", "Se", "Se", "Sm", "Se", "Se", "Zn", "Se", "Se", "Sm", "Sm", "Zn", "Sm", "Sm", "Se", "Zn", "Se", "Se", "Se", "Se", "Zn", "Zn", "Zn", "Zn", "Se", "Se", "Zn", "Zn", "Zn", "Se", "Se", "Se", "Se", "Se", "Se", "Se", "Se", "Zn", "Zn", "Zn", "Zn", "Zn", "Se", "Se", "Se", "Se", "Se", "Zn", "Zn", "Zn", "Zn", "Zn", "Se", "Se", "Se", "Se", "Se", "Zn", "Zn", "Zn", "Zn", "Zn", "Se", "Se", "Se", "Se", "Se", "Zn", "Zn", "Zn", "Zn", "Zn", "Se", "Se", "Se", "Se", "Se", "Zn", "Zn", "Zn", "Zn", "Zn", "Se", "Se", "Se", "Se", "Se", "Zn", "Zn", "Zn", "Zn", "Zn", "Se", "Se", "Se", "Se", "Se", "Zn", "Zn", "Zn", "Zn", "Zn", "Se", "Zn", "Se", "Se", "Zn", "Se", "Zn", "Zn", "Zn", "Se", "Se", "Zn", "Zn", "Zn", "Se", "Se", "Se", "Zn", "Se", "Sm", "Sm", "Se", "Sm", "Se", "Se", "Se", "Zn", "Se", "Se", "Sm", "Zn", "Sm", "Se", "Sm", "Sm", "Sm", "Zn", "Sm", "Sm", "Zn", "Zn", "Zn", "Zn", "Se", "Se", "Se", "Se", "Zn", "Sm", "Sm", "Sm", "Sm", "Sm", "Sm", "Sm", "Sm", "Sm", "Sm", "Sm", "Sm", "Sm", "Sm", "Sm", "Sm", "Sm", "Sm", "Sm", "Sm"], "cartesian_positions_angstrom": [[-6.468, -1.288, -19.78], [-7.715, 4.667, -19.37], [-3.401, 0.379, -19.206], [-7.564, -7.63, -19.216], [-9.026, -4.362, -19.046], [-5.448, -4.725, -18.652], [-9.46, -0.492, -18.31], [-4.289, -8.812, -18.385], [-2.681, -2.74, -17.625], [-6.579, 1.734, -17.829], [-7.425, -2.626, -17.264], [-5.597, 4.492, -17.23], [-1.361, -0.105, -17.188], [-5.831, -7.084, -16.801], [-5.392, -0.775, -16.967], [-5.334, -3.247, -16.041], [-9.981, -2.753, -16.358], [-8.814, 1.487, -15.853], [-7.631, -5.236, -15.608], [-3.519, -5.615, -15.348], [-3.154, 1.722, -15.7], [-11.31, -5.616, -15.303], [-4.312, -8.506, -15.097], [-7.782, -1.03, -14.736], [-4.152, -1.454, -14.954], [-9.466, -3.67, -13.988], [-5.561, -4.55, -13.637], [-8.01, -7.635, -13.816], [-1.61, -2.837, -13.264], [-2.797, -0.19, -13.408], [-9.914, -0.114, -12.852], [-5.575, -7.049, -13.278], [-7.472, 4.717, -12.414], [-6.487, -1.29, -12.072], [-3.813, -9.131, -12.219], [-7.647, -3.89, -11.849], [-5.085, 4.096, -11.67], [-3.983, -0.444, -10.754], [-8.3, 0.336, -10.511], [-2.239, -3.121, -10.481], [-4.838, -6.582, -10.782], [-5.85, 1.789, -10.307], [-1.83, 1.407, -10.129], [-5.981, -4.559, -9.74], [-9.986, -4.061, -10.006], [-8.007, -6.088, -9.887], [-11.906, -5.765, -9.998], [-5.937, 2.741, -8.057], [-5.83, -8.559, -8.039], [-8.03, -1.33, -8.11], [-3.975, -6.991, -8.107], [-6.067, -2.858, -7.991], [-2.05, -2.691, -7.992], [-10.069, -2.745, -7.942], [-4.103, -1.374, -7.995], [-7.93, 4.218, -7.996], [-7.94, -7.26, -7.822], [-6.011, -4.25, -6.011], [-6.011, 1.417, -6.011], [-2.004, -4.25, -6.011], [-6.011, -9.918, -6.011], [-10.018, -4.25, -6.011], [-4.007, 0.0, -6.011], [-8.014, -5.667, -6.011], [0.0, 0.0, -6.011], [-4.007, -5.667, -6.011], [-8.014, 0.0, -6.011], [-4.007, -1.417, -4.007], [-8.014, -7.084, -4.007], [-8.014, 4.25, -4.007], [-4.007, -7.084, -4.007], [-8.014, -1.417, -4.007], [-6.011, -8.501, -4.007], [-6.011, -2.834, -4.007], [-10.018, -2.834, -4.007], [-2.004, -2.834, -4.007], [-6.011, 2.834, -4.007], [-6.011, -9.918, -2.004], [-6.011, -4.25, -2.004], [-10.018, -4.25, -2.004], [-2.004, -4.25, -2.004], [-6.011, 1.417, -2.004], [-4.007, -5.667, -2.004], [-4.007, 0.0, -2.004], [-8.014, 0.0, -2.004], [-4.007, -11.334, -2.004], [-8.014, -5.667, -2.004], [-4.007, -7.084, 0.0], [-4.007, -1.417, 0.0], [-8.014, -1.417, 0.0], [-8.014, 4.25, 0.0], [-8.014, -7.084, 0.0], [-2.004, -2.834, 0.0], [-6.011, -8.501, 0.0], [-6.011, 2.834, 0.0], [-10.018, -2.834, 0.0], [-6.011, -2.834, 0.0], [-2.004, -4.25, 2.004], [-6.011, -9.918, 2.004], [-6.011, 1.417, 2.004], [-10.018, -4.25, 2.004], [-6.011, -4.25, 2.004], [-4.007, -11.334, 2.004], [-4.007, -5.667, 2.004], [-8.014, -5.667, 2.004], [-8.014, 0.0, 2.004], [-4.007, 0.0, 2.004], [-8.014, 4.25, 4.007], [-4.007, -7.084, 4.007], [-8.014, -7.084, 4.007], [-8.014, -1.417, 4.007], [-4.007, -1.417, 4.007], [-10.018, -2.834, 4.007], [-2.004, -2.834, 4.007], [-6.011, -2.834, 4.007], [-6.011, 2.834, 4.007], [-6.011, -8.501, 4.007], [-10.018, -4.25, 6.011], [-2.004, -4.25, 6.011], [-6.011, -4.25, 6.011], [-6.011, 1.417, 6.011], [-6.011, -9.918, 6.011], [-8.014, 0.0, 6.011], [-4.007, -11.334, 6.011], [-4.007, 0.0, 6.011], [-8.014, -5.667, 6.011], [-4.007, -5.667, 6.011], [-3.936, -7.224, 7.902], [-6.078, -2.612, 7.837], [-8.042, 4.236, 8.067], [-3.996, -1.382, 7.991], [-6.03, -8.502, 7.974], [-8.004, -7.078, 8.046], [-6.007, 2.86, 8.001], [-9.873, -2.863, 8.02], [-2.027, -2.886, 8.069], [-8.044, -1.245, 8.202], [-5.888, -4.276, 9.565], [-3.878, -5.731, 9.728], [-8.054, 5.612, 10.115], [-4.074, 0.104, 9.906], [-2.025, 1.44, 9.972], [-9.96, -4.378, 9.964], [-5.99, 1.61, 10.132], [-8.063, 0.337, 10.325], [-2.147, -4.103, 10.187], [-7.687, -5.995, 10.791], [-4.752, -3.726, 12.057], [-4.634, -6.688, 11.977], [-5.335, -9.412, 12.775], [-8.0, 4.865, 12.58], [-4.047, -1.024, 12.119], [-8.119, -0.012, 12.926], [-10.121, -3.304, 12.164], [-8.054, -7.549, 13.119], [-7.43, -4.022, 13.067], [-5.419, 1.308, 13.09], [-0.772, 0.13, 15.225], [-8.596, 2.565, 14.553], [-3.304, -4.306, 14.438], [-9.835, -5.43, 14.342], [-6.097, -6.017, 14.855], [-2.662, -7.076, 14.422], [-4.931, -8.699, 15.597], [-7.12, -0.982, 15.461], [-3.534, -1.424, 14.937], [-3.035, 1.49, 15.144], [-5.978, 2.63, 16.071], [-4.76, 0.595, 16.572], [0.336, -1.377, 16.803], [-9.101, -2.904, 16.263], [-8.72, 0.799, 16.921], [-8.46, -6.287, 16.678], [-5.607, -3.072, 16.416], [-4.415, -7.152, 17.465], [-3.154, -9.792, 17.823], [-7.299, -4.228, 18.404], [-7.066, -8.368, 17.95], [-1.179, -3.008, 19.161], [-3.543, -4.524, 17.462], [-2.08, -0.105, 17.876], [-6.011, 4.4, 19.293], [-6.411, 1.08, 18.881], [-9.461, -1.27, 18.804], [-4.692, -1.646, 18.988], [-1.825, -5.532, 21.985], [-7.014, -1.56, 21.337], [-2.326, -2.109, 22.069], [-9.605, -3.659, 21.399], [-4.85, -4.38, 21.148], [-0.398, 0.195, 21.041], [-7.729, -6.436, 21.354], [-4.591, -7.717, 20.563], [-7.008, 2.268, 22.235], [-3.677, 1.539, 21.207]]}}], "notes_on_the_results": {"notes": ["in cell 1 the two interfaces together are rich in the semiconductor's anions, as the search could choose among a face's endings and add atoms; a real contact with fewer to draw on could have another barrier", "at electron barriers under 0.22 eV the Fermi level is inside r²SCAN's own conduction band, whose electrons may hold the barrier up", "in its cell the two crystals have mixed, so the interface isn't abrupt: the barrier there is that of the mixed layer found, and not of the contact's own crystal and face, and the interface energy includes the heat of that reaction, as far as this thin cell and short search let it go", "the search could add or remove atoms at the chemical potentials given, as if from a reservoir, and the interface energy includes what that gained; had the two crystals been their only source, with pure elements left over, the same cells would give −2.85 J/m², or less if those elements reacted in turn", "in cell 1 the thin contact has sheared, changed its structure or lost its order, as most atoms in its middle have left its crystal's sites, and the interface energy includes what that gained", "the calculated gap is 0.2 to 0.4 eV narrower than the measured one"]}, "run_times": ["structure search with the learned potential PET-MAD, 3 runs (161 to 210 atoms): 669 to 1,687 s each on 16 vCPUs (AMD EPYC).", "r²SCAN relaxation in our DFT code (195 atoms): 616 s on 60 vCPUs (Intel Xeon).", "r²SCAN single point in our DFT code (195 atoms): 1,005 s on 60 vCPUs (AMD EPYC)."]}